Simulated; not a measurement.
{"formula": "Cu2Cr3TaS8", "space_group": "Pmna", "property": "effective masses", "method": {"name": "r²SCAN without spin–orbit coupling or phonons, as the bare bands' conductivity masses, averaged over each edge's carriers at 300 K", "program": "The DFT code and BoltzTraP2 26.3.1", "known_error": "We have no test on magnets, whose masses depend strongly on the functional."}, "notes": ["A carrier's mass is the harmonic mean over directions.", "The distance to the next band is the least at one k-point, among the states within 0.1 eV of the edge.", "The moments are held in their order, which a real crystal may have lost at 300 K. Another order, even of nearly the same energy, can halve or double a heavy mass.", "The remaining notes are on the crystal's structure and ground state.", "r²SCAN can choose the wrong magnetic order, or give one to a crystal that really has none."], "caution": "Some of these results are doubtful; see the notes after them.", "values": {"electron_mass_mₑ": 0.63, "electron_masses_by_direction_mₑ": {"along a": 0.35, "along c": 0.63, "along b": 3.3}, "electron_density_of_states_mass_mₑ": 0.69, "effective_density_of_conduction_states_at_300_K_per_cm3": 1.4e+19, "distance_to_the_next_conduction_band_of_its_spin_eV": 0.12, "hole_mass_mₑ": 0.65, "hole_masses_by_direction_mₑ": {"along b": 0.32, "along c": 1.1, "along a": 1.6}, "hole_density_of_states_mass_mₑ": 0.88, "effective_density_of_valence_states_at_300_K_per_cm3": 2.1e+19, "distance_to_the_next_valence_band_of_its_spin_eV": 0.0}, "structure": {"cell": {"a": 7.086, "b": 6.976, "c": 9.936}, "sites": [["Cu", "4h", 0, 0.2346, 0.3735], ["Cr", "2a", 0, 0, 0], ["Cr", "4g", 0.25, 0.7451, 0.25], ["Ta", "2d", 0, 0.5, 0], ["S", "4h", 0, 0.025, 0.7594], ["S", "4h", 0, 0.4948, 0.7541], ["S", "8i", 0.2401, 0.2469, 0.9936]], "relaxed_in": "r²SCAN", "starting_structure": "a calculated one from the Materials Project"}, "ground_state": {"method": "r²SCAN", "program": "dft", "energy_above_hull_meV_per_atom": 0, "magnetic_order": "antiferromagnetic"}, "notes_on_the_results": {"notes": ["HSE06 puts a band edge in another valley, so the masses may differ from these.", "The gap of these bands, 0.22 eV, is well under HSE06's, 0.74, but HSE06 can overstate the gaps of such compounds, so either may be the nearer.", "The real crystal may be a metal, without these band edges.", "The magnetic cell is twice as large as the crystal's primitive cell. That folds the bands, so the next band can be the same one, brought from another wavevector.", "The remaining notes are on the crystal's structure and ground state.", "The crystal's relaxation began in space group P222_1 with 28 atoms in the primitive cell, and ended within 0.03 Å of the higher symmetry of space group Pmna.", "The ground state's band edges weren't searched for again with spin–orbit coupling, so its gap with that may be too wide.", "Calculated moments can open a gap as narrow as this crystal's in one that is really a metal, as r²SCAN's do in TaSe₂, though a real gap may also be wider."]}, "run_times": {"this_property": ["r²SCAN single point with band energies, 10 runs (56 atoms, 96 k-points, spin-polarised): from 2.2 min (bands at 18 k-points) to 6.8 min (bands at 160 k-points) on 16 vCPUs (AMD EPYC), summing to 46 min.", "BoltzTraP2, band interpolation and Boltzmann transport (56 atoms, 18 bands, 513 irreducible k-points): 10 s on 4 vCPUs (AMD EPYC).", "Together these used 12 vCPU-hours."]}}